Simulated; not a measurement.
{"formula": "(NO)(SO3Cl)", "space_group": "P2_1/c", "property": "orbital make-up of the electronic states", "method": {"name": "r²SCAN+rVV10, with Löwdin's projections of the states", "program": "our DFT code", "known_error": "In our tests on 61 crystals, our DFT code and VASP agreed within 0.05 eV on a centre and 1 point on a share nine times in ten, but another choice of orbitals often changes a share by 10 to 60% of itself, and typically moves a centre by 0.1 eV, or by 0.3 for an early metal's d and 0.7 for a metal's p."}, "notes": ["Our DFT code projects the states on free atoms' orbitals, made orthogonal by Löwdin's method, and our own script averages over energy, so counts and shares are approximate.", "A shell's centre is the mean energy of the middle 80% of its filled states, over all its element's atoms, and its marks are the means around their 10% and 90% points. Its count includes its share of the bonds, so a formally empty shell has one too.", "What a shell has below the lowest energy that is counted, as in the 2s bands of N, O and F, is left out, so its count can be short.", "Energies are from the valence-band top, and states are counted down to −12 eV. A shell may have gaps between its marks, so its centre is a mean and needn't be a level. Weight in a distant band can pull a mark far out, and the centre too.", "The shares of the highest filled and the lowest empty state are means over any states that are degenerate with them. Those within 0.3 eV can differ, since a flatter band nearby can outweigh that state.", "The rest of the states lies in shells that aren't named, such as most elements' outer s, or in no orbital, as between the atoms.", "The remaining notes are on the crystal's structure and ground state.", "In a crystal of molecules, the gap in r²SCAN+rVV10 was typically 35 to 45% narrower than by G₀W₀ in our tests."], "caution": "The crystal's structure or ground state is in some doubt; see the notes after the results.", "values": {"filled_shells": {"N 2p": {"electrons_per_atom": 2.4, "centre_eV": -8.28, "lower_mark_eV": -9.1, "upper_mark_eV": -4.7}, "S 3p": {"electrons_per_atom": 1.4, "centre_eV": -5.62, "lower_mark_eV": -7.0, "upper_mark_eV": -4.2}, "Cl 3p": {"electrons_per_atom": 5.2, "centre_eV": -1.37, "lower_mark_eV": -4.6, "upper_mark_eV": -0.3}, "O 2p": {"electrons_per_atom": 4.3, "centre_eV": -3.4, "lower_mark_eV": -8.7, "upper_mark_eV": -0.3}}, "shares_within_0.3_eV_of_the_valence_band_top_percent": {"O 2p": 78, "Cl 3p": 19, "N 2p": 2, "the rest": 1}, "shares_within_0.3_eV_of_the_conduction_band_bottom_percent": {"N 2p": 56, "O 2p": 38, "Cl 3p": 4, "the rest": 2}, "shares_of_the_highest_filled_state_percent": {"O 2p": 94, "Cl 3p": 4, "N 2p": 1, "the rest": 1}, "shares_of_the_lowest_empty_state_percent": {"N 2p": 58, "O 2p": 38, "Cl 3p": 2, "S 3p": 1, "the rest": 2}}, "structure": {"cell": {"a": 9.487, "b": 6.752, "c": 7.32, "beta": 115.28}, "sites": [["N", "4e", 0.2391, 0.0843, 0.2944], ["S", "4e", 0.2171, 0.5542, 0.2183], ["Cl", "4e", 0.4054, 0.7531, 0.3579], ["O", "4e", 0.0949, 0.682, 0.0843], ["O", "4e", 0.1176, 0.0506, 0.2014], ["O", "4e", 0.196, 0.0325, 0.8846], ["O", "4e", 0.2793, 0.0864, 0.6199]], "relaxed_in": "r²SCAN+rVV10", "starting_structure": "a calculated one from the Materials Project"}, "ground_state": {"method": "r²SCAN+rVV10", "program": "our DFT code", "energy_above_hull_meV_per_atom": 33, "magnetic_order": "none"}, "notes_on_the_results": {"notes": ["The remaining notes are on the crystal's structure and ground state.", "The crystal's relaxation moved far from the starting structure.", "Learned potentials relaxed some other structures of this formula and put them higher, and DFT didn't calculate them, so one may still be lower."]}, "run_times": {"this_property": ["Our DFT code, r²SCAN+rVV10 single point with density of states (28 atoms, 48 k-points, 448-point k-mesh for the density of states): 50 s on 16 vCPUs (AMD EPYC)."]}}